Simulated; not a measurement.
{"formula": "SrCu2O4", "space_group": "I4_1/a", "property": "point defect", "of": {"defect": "N on O's site"}, "method": {"name": "r²SCAN supercell at one k-point, searched from several starting structures in PBEsol, corrected for its size, and set against HSE06's band edges", "program": "VASP 6.6.1, with our DFT code for the band edges and the permittivity, our DFT code for the search for higher spins, and pydefect 0.10.1 for the correction", "known_error": "Twenty-four acceptors' levels were 0.26 eV from measured ones on average, and mostly too deep; formation energies were 0.5 eV off for Schottky and Frenkel pairs, nearly all in halides, and a like calculation of neutral oxygen vacancies was 0.8 eV off."}, "notes": ["Charges from +3 to −1 were calculated, in a supercell of 70 atoms whose images lie 9.5 Å apart. There, at one mean-value k-point, away from Γ, VASP relaxed 19 defect structures with PBEsol, and then, with r²SCAN, the best at each charge that the defect held. A relaxation stops, often at its first step in the second functional, once it is predicted to gain under 4 meV more in the first or 8 meV in the second, and that gain is counted. One that runs out of steps may have up to 50 meV left. The size correction (after Kumagai and Oba) uses a static permittivity of 9.6 to 14.7 by axis.", "Only the nearest neighbours are listed, so longer bonds may be left out.", "The remaining notes are on the crystal's structure and ground state.", "In our tests on oxides and fluorides of Cu or Ag that is beyond divalent, the gap in r²SCAN was typically 45 to 65% narrower than HSE06's, which may itself be too wide."], "caution": "Some of these results are doubtful; see the notes after them.", "values": {"host_band_gap_eV": 2.31, "stable_charges": null, "transition_levels": [{"charges": "+2/0", "above_valence_band_eV": null, "below_conduction_band_eV": null}], "formation_energy_with_fermi_level_at_valence_band_top_eV": {"+2": null, "0": 3.83, "-1": 6.21}, "formation_energy_with_fermi_level_in_mid_gap_eV": null, "growth_for_these_energies": {"chemical_potentials_from_elements_at_0_K_eV": {"N": -1.03, "O": -0.97}, "in_equilibrium_with": ["N₂ gas at 1000 K and 1 bar", "solid CuO from the Materials Project", "solid SrCuO₂ from the Materials Project"]}, "unpaired_electrons": {"+2": null, "0": 1}}, "structure": {"origin_choice": 2, "cell": {"a": 5.954, "c": 9.464}, "sites": [["Sr", "4a", 0, 0.25, 0.125], ["Cu", "8d", 0, 0, 0.5], ["O", "16f", 0.1426, 0.0103, 0.3283]], "relaxed_in": "r²SCAN", "starting_structure": "a calculated one, made by putting other elements into a structure from the Materials Project or the Crystallography Open Database and relaxing it with the learned potential PET-OMat"}, "ground_state": {"method": "r²SCAN", "program": "our DFT code", "energy_above_hull_meV_per_atom": 0, "magnetic_order": "none"}, "notes_on_the_results": {"notes": ["Aligned by the mean electrostatic potential, HSE06's valence-band top lies 1.01 eV below r²SCAN's, and its conduction-band bottom 0.33 eV above r²SCAN's, whose gap is 0.97 eV with the supercell's settings. Unless it is said below, a deep level stays put while those edges move, so its depth changes by that edge's shift.", "No negative state was found to be stable in the gap (though the crossing (0/−1) lies only 0.07 eV inside the conduction band).", "At a charge of 0, with one unpaired electron and 75% of the atoms' spin on one N, it has 2 Cu at 1.83 Å and 2 Sr at 2.66 to 2.72 Å, where O had 2 Cu at 1.83 Å and 2 Sr at 2.54 to 2.60 Å. At a charge of +2, with one unpaired electron and 60% of the atoms' spin on one N, it has 1 O at 1.28 Å, 1 Cu at 1.78 Å and 1 Sr at 2.58 Å, where O had 2 Cu at 1.83 Å and 2 Sr at 2.54 to 2.60 Å (of which 1 Sr is now 2.80 Å away and 1 Cu is now 3.01 Å away), and lies 1.1 Å off the site, and one O atom has moved 0.8 Å towards the defect's site.", "By these energies the crystal can't form from O₂ at 1000 K and 1 bar (−1.10 eV for O), so the growth that needs the least of that gas is taken, whether or not it is the best.", "Where a closed shell's last filled and first empty orbitals lay close in energy and were at least partly localised, our DFT code relaxed it in r²SCAN both without spin and as a triplet. For the charge of −1, where they lay 0.14 eV apart, the triplet puts an electron into the conduction band, and so isn't counted as a state of the defect; its total energy is 0.17 eV lower than the closed shell's. With the true, wider gap the defect might hold such a triplet, so the spin at −1 is unsure in r²SCAN. No state with opposed spins and no net moment was sought.", "Not every starting structure settled in the search for a distortion that traps a hole at a charge of −1, so a lower state at a charge of 0 may have been missed.", "This method gives each carrier all of its band edge's move from r²SCAN to HSE06, or none of it, though a carrier may really take a part. Carriers that several atoms near the defect share are given none, which may leave the calculated state too low at a charge of +3, +2 and +1. Carriers in a wide orbital are given all of it, which raises the calculated state by 2.0 eV at a charge of +3, and may be too much. So the energy at a charge of +3, +2 or +1 turns on that, and isn't settled. That leaves the list of stable charges and the level (+2/0) unsettled.", "With two or more holes, this defect may have a lower structure than the search found, since the atoms around it can then bond or move in more ways than were tried. So the values that this is likeliest to change aren't given, and the others are for the structures that were found."]}, "run_times": {"this_property": ["Our DFT code, r²SCAN single point (14 atoms, 4×4×4 k-mesh): 5 s on 4 vCPUs (Intel Xeon 6975P-C).", "Our DFT code, HSE06 single point with band energies (14 atoms, 5×5×5 k-mesh, bands at 1 k-point): 53 s on 16 vCPUs (Intel Xeon).", "Our DFT code, r²SCAN single point with band energies (14 atoms, 5×5×5 k-mesh, bands at 4 k-points): 5 s on 4 vCPUs (AMD EPYC).", "Our DFT code, r²SCAN DFPT Γ-point phonons, permittivity and Born charges with their ground state (14 atoms, 128 k-points, further k-points of its own for the field's response): 48 s on 16 vCPUs (Intel Xeon).", "pydefect, finite-size charge corrections, 21 runs: 1 to 3 s each on 4 vCPUs (AMD EPYC), summing to 43 s.", "Our DFT code, r²SCAN relaxation of a supercell's atoms, to compare its spins, 2 runs (70 atoms, 1 k-point): 53 s (2 steps) and 3.9 min (spin-polarised, 3 steps) on 4 vCPUs (Intel Xeon).", "Its runs, timed or not, include those on the perfect crystal, and any on an element, but not those behind its hull of competing phases."]}}